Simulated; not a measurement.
{"formula": "LaY2ScSe6", "space_group": "R3", "property": "spin–orbit splittings at the band edges", "method": {"name": "r²SCAN with spin–orbit coupling", "program": "dft", "known_error": "In our tests on 11 semiconductors with no atom heavier than tellurium, r²SCAN's split-off energies were typically 5% under the measured ones (in Carrier and Wei, arXiv:cond-mat/0403409), while its gaps are usually too narrow, and its spin splittings have had only one test against measurement (Sakano et al., arXiv:1205.3005)."}, "notes": ["The bands, and so the gap, were made self-consistent with spin–orbit coupling, with no atom moved.", "Coordinates of k are in the reciprocal axes of the conventional cell.", "The remaining notes are on the crystal's structure and ground state.", "The gap in r²SCAN+rVV10 is typically 20 to 30% too narrow, by our tests."], "values": {"r²SCAN_gap_without_the_coupling_eV": 2.22, "r²SCAN_gap_with_the_coupling_eV": 2.12, "valence_top_at": "Γ", "conduction_bottom_at": "near k = (0.61, −0.25, 0.07)", "valence_split_off_energy_eV": 0.4, "valence_spin_splitting_meV": 0, "valence_spin_splitting_coefficient_α_eV_Å": 0.09, "conduction_spin_splitting_meV": 2}, "structure": {"cell": {"a": 7.167, "c": 19.195}, "sites": [["La", "3a", 0, 0, 0], ["Y", "3a", 0, 0, 0.2009], ["Y", "3a", 0, 0, 0.7089], ["Sc", "3a", 0, 0, 0.5116], ["Se", "9b", 0.0081, 0.3584, 0.7744], ["Se", "9b", 0.055, 0.6898, 0.2715]], "relaxed_in": "r²SCAN+rVV10", "starting_structure": "a calculated one from the Alexandria database"}, "ground_state": {"method": "r²SCAN+rVV10", "program": "dft", "energy_above_hull_meV_per_atom": 90, "magnetic_order": "none"}, "notes_on_the_results": {"notes": ["Without the coupling, the valence edge at Γ has three levels within 129 meV. With it, the second pair of levels there lies 95 meV lower than the first, and the third 457 meV lower. That fits one threefold level which the crystal field has split, with a split-off energy of 397 meV, though the levels' orbitals weren't examined.", "Without the coupling, the conduction edge isn't a threefold level that lies clear of the other bands, so it gets no split-off energy.", "Spins at the valence edge: the band's two branches lie within 1 meV of each other. Near Γ they part by 2αk, with a linear coefficient α of 0.09 eV Å across [0 0 1] and next to nothing along it. The spins circle round the point at right angles to k, in Rashba's pattern. Their component along any one axis makes up at most 49% of their squared length, with each direction of k weighted by its splitting squared. Rashba's pattern makes up 89% of the spins' squared length, with the same weights.", "Spins at the conduction edge: the band's two branches lie 1.8 meV apart. The edge is a valley away from the k-points at which time reversal makes them meet, so it has no linear coefficient."]}, "run_times": {"this_property": ["r²SCAN single point, 2 runs (10 atoms): 13 s (50 k-points) and 26 s (162 k-points) on 4 vCPUs (AMD EPYC).", "r²SCAN single point with band energies, 3 runs (10 atoms, 50 k-points): from 14 s (bands at 15 k-points) to 25 s (bands at 41 k-points) on 4 vCPUs (AMD EPYC), summing to 57 s.", "r²SCAN+SOC single point with band energies (10 atoms, 50 k-points, with a search for the band edges over many further k-points): 34 s on 16 vCPUs (AMD EPYC).", "Together these used 15 vCPU-minutes."]}}